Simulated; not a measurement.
{"formula": "MgB9N", "space_group": "R-3m", "property": "core-level shift in X-ray photoemission", "of": {"line": "Mg 2p", "reference": "magnesium, in space group 194"}, "method": {"name": "r²SCAN without spin–orbit coupling, with a core electron taken out of one atom in a supercell of 88 atoms, and the valence electrons relaxed (ΔSCF). Our own script subtracts the reference crystal's result", "program": "VASP 6.6.1, with our DFT code and pydefect 0.10.1 for a charged supercell's images", "known_error": "In our tests on 31 lines of mostly covalent crystals with a gap and no oxygen or halogen, it missed the measured shifts by 0.3 eV on average, usually too high, and by about 0.9 in diamond, AlN and ZnS, while in ionic oxides most shifts were about 1 eV too high."}, "notes": ["The hole leaves the supercell charged. The screening part includes a correction of +0.34 eV for its periodic images, with the electrons' permittivity of 6.7 to 7.3 that our DFT code gives in r²SCAN.", "Counted from the valence band's top, as the known error's measurements of such crystals are too, a shift tells as much of that top as of the atom's charge. Counted from the Fermi level, as most spectra are, the line would lie higher by up to that top's real distance from the conduction band. The top is r²SCAN's, whose error differs between kinds of state, so a small shift between two crystals with unlike tops may be the functional's.", "A positive shift is a higher binding energy than the reference's. The initial-state part is from the level's depth in the ground state, and the screening part is positive where the hole is screened less well than in the reference. Satellites, vibrations and surfaces are left out.", "The level's depth is from the crystal's own cell, and the screening part from two runs of the supercell with the same settings, with the hole and without. There the hole's atom is a species of its own, and the others may have softer PAW files.", "The reference was calculated at its measured structure.", "The remaining notes are on the crystal's structure and ground state.", "The gap in r²SCAN is typically 20 to 30% too narrow, by our tests."], "values": {"binding_energy_from_the_valence_band_top_eV": 50.84, "binding_energy_shift_eV": 1.34, "initial_state_part_eV": -0.06, "screening_part_eV": 1.4, "counted_from": "the valence band's top", "reference_counted_from": "the Fermi level"}, "structure": {"cell": {"a": 5.478, "c": 19.987}, "sites": [["Mg", "6c", 0, 0, 0.1959], ["B", "18h", 0.1059, 0.8941, 0.5362], ["B", "18h", 0.1078, 0.8922, 0.0676], ["B", "18h", 0.1562, 0.8438, 0.6827], ["N", "6c", 0, 0, 0.3004]], "relaxed_in": "r²SCAN", "starting_structure": "a measured one from the Crystallography Open Database"}, "ground_state": {"method": "r²SCAN", "program": "our DFT code", "energy_above_hull_meV_per_atom": 0, "magnetic_order": "none"}, "run_times": {"this_property": ["Our DFT code, r²SCAN DFPT permittivity and Born charges with their ground state (22 atoms, 128 k-points, 128-point k-mesh for the density and further k-points of its own for the field's response): 10 s on 16 vCPUs (AMD EPYC).", "pydefect, image-charge correction: 2 s on 4 vCPUs (AMD EPYC).", "Its runs, timed or not, include those on its reference."]}}